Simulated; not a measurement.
{"formula": "CaAl2Te4", "space_group": "P4/nbm", "property": "point defect", "of": {"defect": "interstitial Al"}, "method": {"name": "HSE06 supercell at one k-point, with the atoms held where r²SCAN+rVV10 left them after a search in PBEsol, and corrected for its size", "program": "VASP 6.6.1, with our DFT code for the band gap and the permittivities, and pydefect 0.10.1 for the correction"}, "notes": ["Charges from +3 to +1 were calculated, in a supercell of 56 atoms whose images lie 13.2 Å apart. There, at one mean-value k-point, away from Γ, VASP relaxed six defect structures with PBEsol, and then, with r²SCAN+rVV10, the best at each charge that the defect held. A relaxation stops, often at its first step in the second functional, once it is predicted to gain under 4 meV more in the first or 8 meV in the second, and that gain is counted. One that runs out of steps may have up to 50 meV left. The size correction (after Kumagai and Oba) uses a static permittivity of 12.2 to 12.9 by axis.", "Each charge's spin was chosen at a k-point that splits degenerate levels, and in PBEsol unless another came close there, so a higher one may be the true one. Only its likeliest places were calculated, so a lower one may have been missed. Only the nearest neighbours are listed, so longer bonds may be left out.", "A shallow level's depth isn't the hybrid's own, since the model takes its mass and permittivity from the study in r²SCAN.", "The remaining notes are on the crystal's structure and ground state.", "The gap in r²SCAN+rVV10 is typically 20 to 30% too narrow, by our tests.", "With spin–orbit coupling a gap in r²SCAN+rVV10 is usually too narrow, so it needn't be nearer the real one than the gap without."], "caution": "Some of these results are doubtful; see the notes after them.", "values": {"host_band_gap_eV": 1.98, "stable_charges": [2, 1, 0], "further_charges_may_be_stable": true, "transition_levels": [{"charges": "+2/+1", "above_valence_band_eV": 0.15, "below_conduction_band_eV": 1.82}, {"charges": "+1/0", "above_valence_band_eV": 1.95, "below_conduction_band_eV": 0.03, "kind": "shallow donor"}]}, "structure": {"origin_choice": 2, "cell": {"a": 8.08, "c": 6.703}, "sites": [["Ca", "2a", 0.25, 0.25, 0], ["Al", "2c", 0.75, 0.25, 0], ["Al", "2d", 0.75, 0.25, 0.5], ["Te", "8m", 0.0725, 0.9275, 0.2474]], "relaxed_in": "r²SCAN+rVV10", "starting_structure": "a calculated one, made by putting other elements into a structure from the Materials Project or the Crystallography Open Database and relaxing it with the learned potential PET-OMat"}, "ground_state": {"method": "r²SCAN+rVV10", "program": "our DFT code", "energy_above_hull_meV_per_atom": 7, "magnetic_order": "none"}, "notes_on_the_results": {"notes": ["VASP then ran HSE06 on three of the defect's structures and on the perfect cell, with the atoms held. Those are the states that were stable in r²SCAN or might become so, and the hybrid hasn't tested any other charge. The valence-band top is the perfect cell's highest level, moved by r²SCAN's step from its k-point to the true top, and the gap of 2.0 eV is HSE06's by our DFT code. These values leave out spin–orbit coupling, which narrows the ground state's gap by 0.12 eV.", "As the Fermi level rises through the gap, the defect's charge goes from +2 to +1, then 0. (+2/+1) lies 0.15 eV above the valence-band top and 1.82 eV below the conduction-band bottom. (+1/0) is shallow: no supercell had that charge, and a hydrogen-like model with a calculated band mass of 0.28 free-electron masses binds it by roughly 0.025 eV. No negative state was found to be stable in the gap.", "Counting from the valence-band top, the study from r²SCAN+rVV10's energies, in the same gap, has (+2/+1) at 0.28 eV; (+1/0) shallow, about 0.025 eV from the conduction-band bottom by a hydrogen-like model.", "At a charge of +2, with one unpaired electron and 41% of the atoms' spin on one Al, it has 4 Te at 2.77 to 3.35 Å. At a charge of +1, it has 8 Te at 3.34 to 3.46 Å, 2 Ca at 3.49 Å and 2 Al at 4.04 to 4.07 Å.", "No run was made at a charge of 0, so a deeper state there isn't ruled out. No run was made at a negative charge, since the search stops where PBEsol shows no level of the defect's own for more electrons, so such a state isn't ruled out. That near the valence-band top, and at so high a charge, (+2/+1) may not lie in the gap at all, given the error of the correction for the cell's size. No search was made for a distortion that traps its electron on the host's atoms, and one so light is taken to stay free."], "on_the_method": {"known_error": "This sort of defect wasn't checked systematically, but donors' levels deeper than 0.1 eV were 0.3 eV from measured ones on average, and anion vacancies' 0.5 eV."}}, "run_times": {"this_property": ["Our DFT code, r²SCAN single point, 2 runs (14 atoms): 10 s (24 k-points) and 15 s (96 k-points) on 4 vCPUs (AMD EPYC).", "Our DFT code, r²SCAN single point with band energies (14 atoms, 24 k-points, bands at 53 k-points): 12 s on 16 vCPUs (AMD EPYC).", "Our DFT code, r²SCAN single point with band energies (14 atoms, 24 k-points, bands at 28 k-points): 20 s on 4 vCPUs (AMD EPYC).", "Our DFT code, HSE06 single point with band energies (14 atoms, 36 k-points, bands at 1 k-point): 53 s on 16 vCPUs (AMD EPYC).", "Our DFT code, r²SCAN single point with band energies (14 atoms, 54 k-points, bands at 4 k-points): 14 s on 4 vCPUs (Intel Xeon).", "Our DFT code, r²SCAN DFPT Γ-point phonons, permittivity and Born charges with their ground state (14 atoms, 36 k-points, further k-points of its own for the field's response): 1.8 min on 16 vCPUs (Intel Xeon).", "pydefect, finite-size charge corrections, 12 runs: 2 to 5 s each on 4 vCPUs, summing to 35 s.", "Its runs, timed or not, include those on the perfect crystal, and the semilocal search for the defect's structures."]}}